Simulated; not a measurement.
{"formula": "Ba2LaAuO6", "space_group": "Fm-3m", "property": "band gap under pressure", "method": {"name": "r²SCAN, from cells of slightly less and more volume with the shape and atoms relaxed, at 0 K", "program": "dft", "known_error": "In our tests of r²SCAN on nine mostly stiff crystals without moments, the gap's dE/d ln V was on average 1.0 eV from the measured one and its dE/dP 7 meV per GPa, though a soft crystal's error per GPa can be many times that."}, "notes": ["The slopes leave out spin–orbit coupling, which can change them.", "The remaining notes are on the crystal's structure and ground state.", "In our tests on compounds of Rh, Ir, Pd, Pt or Au with oxygen or a halogen, the gap in r²SCAN was typically 30 to 50% narrower than HSE06's, which may itself be too wide."], "structure": {"cell": {"a": 8.601}, "sites": [["Ba", "8c", 0.25, 0.25, 0.25], ["La", "4a", 0, 0, 0], ["Au", "4b", 0.5, 0.5, 0.5], ["O", "24e", 0.2683, 0, 0]], "relaxed_in": "r²SCAN", "starting_structure": "a calculated one from the Open Quantum Materials Database"}, "values": {"gap_slope_with_pressure_meV_per_GPa": 32.5, "gap_slope_with_log_volume_eV": -4.24, "least_direct_gap_slope_with_log_volume_eV": -4.2, "hydrostatic_bulk_modulus_GPa": 131}, "ground_state": {"method": "r²SCAN", "program": "dft", "energy_above_hull_meV_per_atom": 14, "band_gap_eV": 2.33, "band_gap_with_spin_orbit_eV": 2.25, "magnetic_order": "none"}, "notes_on_the_results": {"notes": ["With 2% less and more volume (steps of 0.02 in ln V), and the shape and atoms relaxed, the pressure changes by +2.73 and −2.49 GPa, which is a bulk modulus of 131 GPa.", "The r²SCAN gap changes by +86 meV when squeezed and by −84 meV when stretched, so dE/d ln V is −4.24 eV and dE/dP is 32.5 meV per GPa.", "The least direct gap changes by +85 meV when squeezed and by −83 meV when stretched, so its dE/d ln V is −4.20 eV and its dE/dP is 32.2 meV per GPa."]}, "run_times": {"this_property": ["r²SCAN relaxation in a fixed cell, 3 runs (10 atoms, 6×6×6 k-mesh): from 12 s (2 steps) to 13 s (3 steps) on 4 vCPUs (AMD EPYC), summing to 37 s.", "r²SCAN single point with band energies, 3 runs (10 atoms, 4×4×4 k-mesh, bands at 22 k-points): 7 to 9 s each on 4 vCPUs (AMD EPYC), summing to 23 s.", "Together these used 4.0 vCPU-minutes."]}}